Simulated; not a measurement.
{"fragment": "CCHC", "formula": "C3H", "covered_by": "O*, 10 in the cell, or 9.8 a nm²", "face": "Ru(0001)", "about": "Part of a network of reactions for the thermal atomic layer deposition of Ru on itself. The slab was cut from the crystal at rev-vdW-DF2's lattice (a = 2.711, c = 4.276 Å), and is 6.4 Å thick, with its lowest 50% of atoms held. In rev-vdW-DF2's tests of this slab with Cl, CO and an adatom, a finer k-mesh than the energies' moved an energy of adsorption by up to 0.01 eV (0.5%), a wider cell (where the site was the same) by 0.01 eV (0.6%), and more held layers by 0.07 eV (3.3%), where the percentages are of those energies' mean size.", "method": "Plane-wave PAW DFT in our DFT code. rev-vdW-DF2 made the structures and vibrations, from starts that learned potentials proposed, and r²SCAN+rVV10, optB88-vdW and RPBE are single points on those structures. optB88-vdW is close kin to rev-vdW-DF2, so their agreement shows little. RPBE has no dispersion, so it binds large fragments too weakly, to the slab and to each other. A star marks what is adsorbed. Energies are electronic, with no zero-point energy unless they say so. PET-MAD ran with D3 dispersion. The slab is Ru64, with its lowest 32 atoms held, in a cell of 1.02 nm² by 22.5 Å, with a dipole correction. Its k-mesh is 2×2 shifted for structures and 3×3 shifted for energies, which are extrapolated from a Gaussian smearing of 0.2 eV. Each energy had a search for lower electronic states. rev-vdW-DF2's also tested for a magnet, and the other methods have spin only where it found one. In a bond or a structure the slab's atoms are marked (s) and the layer's (l), and z is from the slab's highest atom under the layer alone. Atoms count as bonded within 1.22 times the sum of their covalent radii plus 0.1 Å, and hollows of different stacking aren't told apart. Wavenumbers are with the slab held still, so by the reduced mass the stretch of a bond to one of its atoms is too low, by up to about half where that atom is much the lighter. The layer is held still too, so the stretch of a heavy atom's bond to one of its light atoms can be several times too low. The layer's copies are spectators, and whatever the equation names is added to them. Every structure has that same count, which stay whole on the slab but are arranged anew, and its energy is taken against the layer alone, as its own search arranged it, which needn't be the lowest way. What is added can squeeze the spectators into the rest of a small cell, which can cost more than on a wide face at this coverage. Only a metal atom that is added, bare or in a complex, may bond to spectators, and not if one of its ligands is their like. Any other bond to one counts as another species, and so as another step. Whether such a layer would form, or last at a process's temperature, isn't tested here.", "the_layer_alone_in_rev-vdW-DF2": {"copies_by_their_bonds": {"O to 3 Ru": 10}}, "known_errors": ["Against 9 binding energies of H, O and small molecules on Ru, Rh and Ir, derived from measurements, the mean absolute error was 0.33 eV (29% of the mean size) in rev-vdW-DF2, 0.49 (43%) in r²SCAN+rVV10, 0.33 (29%) in optB88-vdW and 0.29 (25%) in RPBE. In rev-vdW-DF2, all of them were too strong. RPBE's error is mostly that of NH₃ and two alkanes, which it binds too weakly or not at all. In rev-vdW-DF2, 7 differences between them of over 0.2 eV (0.61 on average) were 25% off, and 100% had the right sign. So rev-vdW-DF2 missed our pass mark (0.2 eV and 25%, with differences under 50% off and 85% right in sign). Trends between faces are barely tested. No measured case had a halogen, a precursor or a large ligand, or was on Mo or a compound.", "That check is of clean faces. Among spectators only two values were checked, water's binding among O on Ru and CO's barrier to burning among O on Rh (with 0.44 of a layer, against the measured 0.5), and the mean absolute error was 0.18 eV (20% of the mean size) in rev-vdW-DF2, 0.33 (37%) in r²SCAN+rVV10, 0.18 (21%) in optB88-vdW and 0.27 (30%) in RPBE. These are too few for a pass.", "A lower arrangement may exist. A fragment that is no step's reactant has seldom had such a start.", "Of 161 random states and tops on covered faces, a search twice as long from another seed found one lower by over 0.1 eV for 29 (18%), by 1.12 eV at most, and only a higher one for 25. It found one for 1 of the 2 that had none.", "In 14 random cases with no spin in the narrower cells, VASP's r²SCAN+rVV10 gave the saddles' heights over their two ends within 0.008 eV of this program's on average (1.0% of their mean size), and 0.04 eV at worst."], "search": "The learned potential PET-MAD relaxed 56 starts, and then 32 changes to the lowest. Some were set aside, as it broke up (7 starts). Another learned potential relaxed the lowest again. DFT relaxed 4 of the proposed structures.", "reaction": "3 CH4(g) → CCHC* + 5.5 H2(g)", "its_energy_eV": {"covered": {"rev-vdW-DF2": 4.41, "r²SCAN+rVV10": 4.75, "optB88-vdW": 4.59, "RPBE": 5.6, "range": "1.19 eV, 25% of their mean size (0.34 eV without RPBE)", "signs": "agree"}, "clean": {"rev-vdW-DF2": 3.27, "r²SCAN+rVV10": 3.6, "optB88-vdW": 3.42, "RPBE": 4.3}}, "rise_from_the_clean_face_eV": {"rev-vdW-DF2": 1.14, "r²SCAN+rVV10": 1.15, "optB88-vdW": 1.17, "RPBE": 1.3, "range": "0.16 eV, 13% of their mean size (0.03 eV without RPBE)", "signs": "agree"}, "in_rev-vdW-DF2": {"bonded": "C to 3 Ru (×2); C to 1 Ru", "bonded_on_the_clean_face": "C to 3 Ru (×2); C to 1 Ru", "bonds_to_the_slab_Å": {"C1–Ru(s)": [2.0, 2.03, 2.06], "C2–Ru(s)": [2.16], "C4–Ru(s)": [2.0, 2.04, 2.06]}, "own_bonds_Å": {"C1–C2": 1.44, "C2–H3": 1.1, "C2–C4": 1.44}, "bader_charge_e": -0.69, "bader_charges_e": {"C1": -0.39, "C2": -0.04, "H3": 0.12, "C4": -0.4}, "work_function_eV": {"the_layer_alone": 6.38, "with_it": 6.07}, "wavenumbers_cm-1": "329 359 494 510 556 569 673 832 1079 1168 1192 3045", "to_the_nearest_spectators_Å": ["C4–O(l) 2.76", "C4–O(l) 2.77", "C1–O(l) 2.81"], "structure_Å": "C1 0.00 0.00 1.24; C2 0.16 1.27 1.91; H3 -0.54 1.67 2.65; C4 1.16 2.04 1.22; Ru(s) -0.17 1.41 -0.22; Ru(s) 1.23 -0.92 -0.04; Ru(s) -1.47 -0.93 0.12; Ru(s) 2.55 1.37 -0.06; Ru(s) 1.20 3.71 0.04; O(l) 3.91 2.16 1.18; O(l) -0.23 4.44 1.20; O(l) 1.26 -2.52 1.19"}, "run_times": ["a search for a fragment's layers with the learned potential PET-MAD (82 atoms): 707 s on 16 vCPUs (AMD EPYC).", "anneals by molecular dynamics, and relaxations with a learned potential, and not DFT (74 atoms): 107 s on one shared H100.", "relaxations with a learned potential, and not DFT, 2 runs (74 to 78 atoms): 1 s each on one shared H100.", "rev-vdW-DF2 relaxation of a slab in our DFT code, 8 runs (74 to 78 atoms): 36 to 386 s each on 16 vCPUs (AMD EPYC, Intel Xeon).", "rev-vdW-DF2 single point on a slab in our DFT code, with a search for lower electronic states, 3 runs (74 to 78 atoms): 18 to 262 s each on 16 vCPUs (AMD EPYC).", "a search for a fragment's poses with the learned potential PET-MAD (68 atoms): 120 s on 16 vCPUs (AMD EPYC).", "a search for a fragment's poses among spectators with the learned potential PET-MAD (78 atoms): 171 s on 16 vCPUs (AMD EPYC).", "r²SCAN+rVV10 single point on a slab in our DFT code, with a search for lower electronic states, 2 runs (74 to 78 atoms): 125 to 244 s each on 16 vCPUs (AMD EPYC, Intel Xeon).", "optB88-vdW single point on a slab in our DFT code, with a search for lower electronic states, 2 runs (74 to 78 atoms): 40 to 100 s each on 16 vCPUs (AMD EPYC, Intel Xeon).", "RPBE single point on a slab in our DFT code, with a search for lower electronic states, 2 runs (74 to 78 atoms): 33 to 112 s each on 16 vCPUs (AMD EPYC, Intel Xeon).", "rev-vdW-DF2 force constants of an adsorbate by finite differences in our DFT code (78 atoms): 525 s on 16 vCPUs (AMD EPYC)."]}